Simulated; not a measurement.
{"formula": "Co2AlO4", "space_group": "Imma", "property": "band gap and magnetic moments under pressure", "method": {"name": "r²SCAN+U (U = 2.3 eV on Co), from cells of slightly less and more volume with the shape and atoms relaxed, at 0 K", "program": "dft", "known_error": "In our tests of r²SCAN on nine mostly stiff crystals without moments, the gap's dE/d ln V was on average 1.0 eV from the measured one and its dE/dP 7 meV per GPa, though a soft crystal's error per GPa can be many times that, and those tests say nothing of a magnet's slopes."}, "notes": ["The remaining notes are on the crystal's structure and ground state.", "In our tests on oxides, the gap in r²SCAN with a U missed measured ones by 0.5 eV on average, and was about as often too wide as too narrow.", "r²SCAN+U can choose the wrong magnetic order, or give one to a crystal that really has none."], "caution": "Some of these results are doubtful; see the notes after them.", "values": {"gap_slope_with_pressure_meV_per_GPa": 1.9, "gap_slope_with_log_volume_eV": -0.4, "least_direct_gap_slope_with_log_volume_eV": -0.47, "log_moment_slope_with_log_volume": 1.2, "hydrostatic_bulk_modulus_GPa": 212}, "structure": {"cell": {"a": 5.706, "b": 5.75, "c": 8.087}, "sites": [["Co", "4a", 0, 0, 0], ["Co", "4e", 0, 0.25, 0.6271], ["Al", "4c", 0.25, 0.25, 0.25], ["O", "8h", 0, 0.0308, 0.2379], ["O", "8i", 0.2238, 0.25, 0.0157]], "relaxed_in": "r²SCAN+U (U = 2.3 eV on Co)", "starting_structure": "a calculated one from the Materials Project"}, "ground_state": {"method": "r²SCAN+U", "program": "dft", "energy_above_hull_meV_per_atom": 0, "band_gap_eV": 2.28, "magnetic_order": "antiferromagnetic"}, "notes_on_the_results": {"notes": ["With 2% less and more volume (steps of 0.02 in ln V), and the shape and atoms relaxed, in the same magnetic order, the pressure changes by +4.45 and −4.04 GPa, which is a bulk modulus of 212 GPa. Each 1% of volume changes a by 0.34%, b by 0.33% and c by 0.33%.", "The r²SCAN+U gap changes by +9 meV when squeezed and by −7 meV when stretched, so dE/d ln V is −0.40 eV and dE/dP is 1.9 meV per GPa.", "The least direct gap changes by +10 meV when squeezed and by −9 meV when stretched, so its dE/d ln V is −0.47 eV and its dE/dP is 2.2 meV per GPa.", "The integral of the spin density's size, which is 0.47 μB per atom, changes by −2.26% when squeezed and by +2.54% when stretched, so d ln m/d ln V is 1.20.", "A slope of under 1 eV in the volume is within the method's error, so even its sign is unsure."]}, "run_times": {"this_property": ["r²SCAN+U relaxation in a fixed cell, 7 runs (28 atoms, 160 k-points, spin-polarised): from 34 s (1 step) to 7.3 min (5 steps) on 16 vCPUs (AMD EPYC), summing to 22 min.", "r²SCAN+U single point with band energies, 3 runs (28 atoms, 160 k-points, spin-polarised): from 34 s (bands at 60 k-points) to 39 s (bands at 42 k-points) on 16 vCPUs (AMD EPYC), summing to 1.9 min.", "Together these used 6.5 vCPU-hours."]}}